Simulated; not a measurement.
{"step": "MoOCl4* + Zn* → MoOCl3* + ZnCl*", "covered_by": "Zn*, 16 in the cell, or 14.3 a nm²", "face": "Mo(110)", "about": "Part of a network of reactions for the thermal atomic layer deposition of Mo on itself. The slab was cut from the crystal at rev-vdW-DF2's lattice (a = 3.149 Å), and is 6.7 Å thick, with its lowest 50% of atoms held. In rev-vdW-DF2's tests of this slab with Cl, CO and an adatom, a finer k-mesh than the energies' moved an energy of adsorption by up to 0.03 eV (1.5%), a wider cell (where the site was the same) by 0.02 eV (0.8%), and more held layers by 0.02 eV (0.9%), where the percentages are of those energies' mean size. ", "method": "Plane-wave PAW DFT in our DFT code. rev-vdW-DF2 made the structures and vibrations, from starts that learned potentials proposed, and r²SCAN+rVV10, optB88-vdW and RPBE are single points on those structures. optB88-vdW is close kin to rev-vdW-DF2, so their agreement shows little. RPBE has no dispersion, so it binds large fragments too weakly, to the slab and to each other. A star marks what is adsorbed. Energies are electronic, with no zero-point energy unless they say so. PET-MAD ran with D3 dispersion. The slab is Mo64, with its lowest 32 atoms held, in a cell of 1.12 nm² by 27.5 Å, with a dipole correction. Its k-mesh is 2×2 shifted for structures and 3×3 for energies, which are extrapolated from a Gaussian smearing of 0.2 eV. Each energy had a search for lower electronic states. rev-vdW-DF2's also tested for a magnet, and the other methods have spin only where it found one. In a bond or a structure the slab's atoms are marked (s) and the layer's (l), and z is from the slab's highest atom under the layer alone. Atoms count as bonded within 1.22 times the sum of their covalent radii plus 0.1 Å, and hollows of different stacking aren't told apart. Wavenumbers are with the slab held still, so by the reduced mass the stretch of a bond to one of its atoms is too low, by up to about half where that atom is much the lighter. The layer is held still too, so the stretch of a heavy atom's bond to one of its light atoms can be several times too low. The layer serves as the surface. Its atoms stay near their places in the lowest arrangement found in which all touch the slab, and none of the slab's moves by over about 1.8 Å. Each energy is taken against that layer alone. Whatever the equation names is added to the whole layer. Whether such a layer would form, or last at a process's temperature, isn't tested here. Each reactant and product is at its lowest found, in a cell of its own with the whole layer. But MoOCl4* was sought by landing the free molecule, so a lower form may lie behind a barrier. A path may pass through such a form, and the values still count from the given one.", "the_layer_alone_in_rev-vdW-DF2": {"copies_by_their_bonds": {"Zn to 4 Mo": 16}, "contacts_of_bonding_length_between_copies": {"Zn–Zn": 32}}, "search": "The learned potential PET-MAD began 18 scans and 40 guesses with the bonds half made, and refined the lowest. DFT tried 3 of its lowest paths, and a lower one may exist. Moves between sites are taken to be faster than the step.", "known_errors": ["Against 15 barriers of small molecules on Ru, Rh, Ir and NiAl, derived from measurements (three are those of functionals that match molecular beams, one of them RPBE), the mean absolute error was 0.41 eV (46% of the mean size) in rev-vdW-DF2, 0.50 (55%) in r²SCAN+rVV10, 0.35 (39%) in optB88-vdW and 0.16 (18%) in RPBE. On average rev-vdW-DF2 put the 7 from the gas 0.56 eV (77%) too low, the 5 splittings on the surface 0.29 eV (31%) too low and the 3 recombinations 0.28 eV (22%) too high. In rev-vdW-DF2, 29 differences between them of over 0.2 eV (0.87 on average) were 58% off, and 86% had the right sign. So rev-vdW-DF2 missed our pass mark (0.2 eV and 25%, with differences under 50% off and 85% right in sign). RPBE met it. Trends between faces are barely tested. No measured case had a halogen, a precursor or a large ligand, or was on Mo or a silicide.", "In all 26 whole reactions that were checked against tabulated enthalpies (of metal halides, carbonyls and RuO₄), all four methods put the way from the gaseous precursor to the film too far uphill, by a mean 1.6 to 1.9 eV a molecule (47% to 57% of the mean size). Their spread doesn't show this error, and how it's shared among the steps is unknown.", "That check is of clean faces. Among spectators only two values were checked, water's binding among O on Ru and CO's barrier to burning among O on Rh (with 0.44 of a layer, against the measured 0.5), and the mean absolute error was 0.18 eV (20% of the mean size) in rev-vdW-DF2, 0.33 (37%) in r²SCAN+rVV10, 0.18 (21%) in optB88-vdW and 0.27 (30%) in RPBE. These are too few for a pass.", "A lower arrangement may exist. A fragment that is no step's reactant has seldom had such a start.", "Of 161 random states and tops on covered faces, a search twice as long from another seed found one lower by over 0.1 eV for 29 (18%), by 1.12 eV at most, and only a higher one for 25. It found one for 1 of the 2 that had none.", "In 14 random cases with no spin in the narrower cells, VASP's r²SCAN+rVV10 gave the saddles' heights over their two ends within 0.008 eV of this program's on average (1.0% of their mean size), and 0.04 eV at worst."], "outcome": "The top is a saddle that was converged on DFT's forces, with a negative curvature along its mode. DFT relaxations from its two sides gave the structures before and after it. Those could stop at 0.05 eV/Å, so either may be a shelf and no true minimum. It's the highest point of a path of several stages, not all of which DFT followed.", "rates": {"about": "By transition-state theory, at kT/h over the highest in free energy of the top and the two sides, with no tunnelling, diffusion or count of equivalent paths. Where two fragments meet, a constant is per site, and is to be multiplied by both coverages. The adsorbate's atoms vibrate harmonically on a rigid slab, with imaginary modes and those under 50 cm⁻¹ raised to that, which understates the entropy of what is loosely bound. They leave out the layer's own vibrations and the entropy of its arrangements. The products apart have no energy here, so no rise to them is counted.", "°C": [200, 300, 400]}, "in_rev-vdW-DF2": {"apart": {"MoOCl4*": "Cl to 1 Zn (×4)", "Zn*": "Zn to 4 Zn", "MoOCl3*": "Mo to 1 Zn; Cl to 1 Zn (×3)"}, "along_the_path": {"before": {"eV_against_the_top_on_the_structures_mesh": -0.08, "parting_Mo1–Cl2_Å": 2.43, "forming_Cl2–Zn7_Å": 4.23, "bonded": "Cl to 1 Zn (×4); Zn to 3 Zn"}, "top": {"eV_against_the_top_on_the_structures_mesh": 0.0, "parting_Mo1–Cl2_Å": 2.46, "forming_Cl2–Zn7_Å": 2.68, "bonded": "Cl to 1 Zn (×4); Zn to 2 Zn"}, "after": {"eV_against_the_top_on_the_structures_mesh": -0.12, "parting_Mo1–Cl2_Å": 2.45, "forming_Cl2–Zn7_Å": 2.4, "bonded": "Cl to 1 Zn (×2); Zn to 3 Zn"}}, "at_the_top": {"bonds_to_the_slab_Å": {"Cl2–Zn(l)": [2.7], "Cl3–Zn(l)": [2.46], "Cl4–Zn(l)": [2.61], "Cl5–Zn(l)": [2.58], "Zn7–Zn(l)": [2.52, 2.61]}, "own_bonds_Å": {"Mo1–Cl2": 2.46, "Mo1–Cl3": 2.44, "Mo1–Cl4": 2.42, "Mo1–Cl5": 2.42, "Mo1–O6": 1.66, "Cl2–Zn7": 2.68}, "bader_charge_e": -1.01, "bader_charges_e": {"Mo1": 1.81, "Cl2": -0.6, "Cl3": -0.58, "Cl4": -0.58, "Cl5": -0.58, "O6": -0.68, "Zn7": 0.19}, "work_function_eV": {"the_layer_alone": 4.59, "with_it": 4.95}, "wavenumbers_cm-1": "16i 23 31 46 54 71 89 94 117 131 137 140 153 163 191 206 234 263 281 300 1019", "structure_Å": "Mo1 0.00 0.00 5.31; Cl2 0.97 -2.21 4.83; Cl3 -0.91 2.18 4.67; Cl4 2.12 0.87 4.51; Cl5 -2.10 -0.94 4.58; O6 0.01 0.07 6.96; Zn7 0.34 -4.75 4.26; Zn(l) 0.95 -2.63 2.17; Zn(l) -0.86 2.44 2.22; Zn(l) 2.77 -0.13 2.19; Zn(l) -2.73 -0.15 2.20; Zn(l) -0.98 -5.36 2.21; Zn(l) 1.87 -5.24 2.20"}}, "notes": ["The equation's Zn* is a further atom on the whole layer, which is often bound more weakly than the layer's own, and its coverage isn't the layer's. Handing the same piece to the layer's own atoms is another step, the plain splitting.", "MoOCl4* is bound differently on the clean face (Mo to 4 Mo; Cl to 3 Mo (×2); Cl to 2 Mo; O to 3 Mo), so the two faces' values are of unlike states.", "MoOCl4* is taken as it lands from the gas, with no full bond from its Mo to the slab. A form with one may be much lower, and may be the one in which it lands on another face.", "The clean face's top is no saddle.", "The two faces' tops are bound in unlike ways, so their difference includes a change of path."], "doubts": ["Some of these results are doubtful; see the notes after them."], "notes_on_the_results": {"doubts": ["In rev-vdW-DF2 2 of 4 starts of MoOCl4* on the clean face didn't stay as they were. The lowest of those became MoOCl2* + 2 Cl*, 1.17 eV below the given state, which may be short-lived.", "On PET-MAD 63 of 64 starts of MoOCl4* on the clean face broke up, so it may split as it lands. Its state is only the lowest that stayed whole.", "In rev-vdW-DF2 1 of 5 starts of MoOCl3* on the clean face didn't stay as they were. The lowest of those became MoOCl2* + Cl*, 0.23 eV below the given state, which may be short-lived.", "On PET-MAD 60 of 64 starts of MoOCl3* on the clean face broke up, so it may split as it lands. Its state is only the lowest that stayed whole.", "Past the top the new bond has formed, but the products are still joined. DFT didn't follow the rest of the way, so the barrier may be too low."]}, "run_times": ["a search for a fragment's layers with the learned potential PET-MAD (89 atoms): 1,170 s on 16 vCPUs (AMD EPYC).", "anneals by molecular dynamics, and relaxations with a learned potential, and not DFT (80 atoms): 114 s on one shared H100.", "relaxations with a learned potential, and not DFT (80 atoms): 1 s on one shared H100.", "rev-vdW-DF2 relaxation of a slab in our DFT code (80 atoms): 41 s on 16 vCPUs (AMD EPYC).", "rev-vdW-DF2 single point on a slab in our DFT code, with a search for lower electronic states, 4 runs (80 to 87 atoms): 30 to 675 s each on 16 vCPUs (AMD EPYC).", "a search for a fragment's poses with the learned potential PET-MAD (86 atoms): 356 s on 16 vCPUs (AMD EPYC).", "a search for a step's saddles with the learned potential PET-MAD (87 atoms): 1,797 s on 16 vCPUs (AMD EPYC).", "rev-vdW-DF2 search for a saddle and its ends in our DFT code, with the learned potential PET-MAD choosing the steps (87 atoms): 2,958 s on 16 vCPUs (Intel Xeon).", "r²SCAN+rVV10 single point on a slab in our DFT code, with a search for lower electronic states, 2 runs (80 to 87 atoms): 196 to 274 s each on 16 vCPUs (AMD EPYC, Intel Xeon).", "optB88-vdW single point on a slab in our DFT code, with a search for lower electronic states, 2 runs (80 to 87 atoms): 66 to 113 s each on 16 vCPUs (AMD EPYC, Intel Xeon).", "RPBE single point on a slab in our DFT code, with a search for lower electronic states, 2 runs (80 to 87 atoms): 69 to 335 s each on 16 vCPUs (AMD EPYC, Intel Xeon).", "rev-vdW-DF2 force constants of an adsorbate by finite differences in our DFT code, 2 runs (87 atoms): 339 to 632 s each on 16 vCPUs (AMD EPYC)."]}